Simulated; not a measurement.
{"formula": "Ca3Ga2N4", "space_group": "C2/c", "property": "relaxed structure and formation energy", "method": {"name": "r²SCAN", "program": "dft", "known_error": "On compounds other than oxides and halides in our tests, it missed measured formation enthalpies by 0.06 eV per atom and volumes by 1.6% on average. Its competing phases and elements may have used any of our builds. Put on one zero, their energies agreed within 0.13 meV per atom in nine of ten, but about one magnetic run in fifty ended in another state."}, "notes": ["A learned potential took the relaxation's first steps, and DFT finished it. No distortion of lower symmetry was looked for, except any that an order of spins or orbitals brings, so the crystal may be unstable against one.", "The hull is built from a list of measured and predicted phases of these elements, in the same method. Most of those were relaxed by a learned potential and then loosely by DFT, which in a few left the potential's cell as it was.", "A label such as Ca1 counts that element's sites, in the structure's order.", "The formation energy is relative to fcc Ca, α-Ga and N₂ molecules.", "Our list of phases has no other structure of this formula, so none was compared.", "The gap in r²SCAN is typically 20 to 30% too narrow, by our tests."], "structure": {"cell": {"a": 10.628, "b": 8.321, "c": 5.553, "beta": 91.19}, "sites": [["Ca", "4e", 0, 0.1016, 0.25], ["Ca", "8f", 0.1163, 0.3647, 0.5449], ["Ga", "8f", 0.203, 0.1192, 0.9054], ["N", "8f", 0.1178, 0.325, 0.0185], ["N", "8f", 0.158, 0.0812, 0.568]], "relaxed_in": "r²SCAN", "before_relaxation": {"source": "a measured one from the Crystallography Open Database", "space_group": "C2/c", "cell": {"a": 10.69, "b": 8.366, "c": 5.57, "beta": 91.19}, "sites": [["Ca", "4e", 0, 0.1008, 0.25], ["Ca", "8f", 0.1161, 0.3647, 0.5419], ["Ga", "8f", 0.2028, 0.1191, 0.9057], ["N", "8f", 0.1177, 0.3251, 0.0209], ["N", "8f", 0.1574, 0.0808, 0.568]]}}, "values": {"formation_energy_eV_per_atom": -0.932, "energy_above_hull_meV_per_atom": 0, "cohesive_energy_eV_per_atom": 4.39, "band_gap_eV": 2.56, "gap_is_direct": true, "least_direct_gap_eV": 2.56, "density_g_per_cm3": 4.27, "volume_Å3_per_atom": 13.64, "magnetic_order": "none", "dimensions_of_bonding": 3, "is_polar": false, "nearest_neighbours_Å": {"Ga–N": 1.95, "Ca–N": 2.4}, "neighbours": {"Ca1": "6 N (2 at 2.42, 2 at 2.49 and 2 at 2.60 Å) [CaN₆ octahedron, angles 78 to 105°]", "Ca2": "6 N at 2.40 to 2.94 Å and 1 Ga at 2.87 Å [CaN₆ octahedron, uneven bonds, angles 75 to 106°]", "Ga": "4 N at 1.95 to 2.04 Å and 1 Ga at 2.61 Å [GaN₄ tetrahedron, angles 100 to 117°]", "N1": "2 Ga at 2.00 and 2.04 Å (80° apart) and 5 Ca at 2.53 to 2.94 Å", "N2": "2 Ga at 1.95 and 1.96 Å (122° apart) and 4 Ca at 2.40 to 2.53 Å"}, "shortest_distances_of_other_pairs_Å": {"Ca–Ca": 2.99}, "lowest_mixture_of_other_formulas": [{"formula": "Ca3GaN3", "space_group": "P6_3/m", "share_of_atoms": 0.778, "formation_energy_eV_per_atom": -0.964, "structure_is_from": "the Materials Project"}, {"formula": "GaN", "space_group": "P6_3mc", "share_of_atoms": 0.222, "formation_energy_eV_per_atom": -0.653, "structure_is_from": "the Materials Project"}], "energy_above_that_mixture_meV_per_atom": -36}, "measured": ["Measured at an unlisted temperature: a = 10.690 Å, b = 8.366 Å, c = 5.570 Å and β = 91.19° (Inorganic Chemistry, 1997; COD 4323350). The relaxed volume is 1.4% smaller. In the measured cell, the relaxed fractional coordinates put every atom within 0.02 Å of its measured place.", "Measured: density 4.211 g/cm³ (α, monoclinic, X-ray density)."], "notes_on_the_results": {"notes": ["Through its 6 N, Ca1 shares faces with 2 Ca, edges with 2 Ca and 4 Ga, and corners with 10 Ca (Ca–N–Ca 117 to 149°) and 4 Ga. Through its 6 N, Ca2 shares a face with 1 Ca, edges with 6 Ca and 3 Ga, and corners with 7 Ca (Ca–N–Ca 117 to 166°) and 6 Ga. Through its 4 N, Ga shares edges with 5 Ca and 1 Ga, and corners with 8 Ca and 2 Ga (Ga–N–Ga 122°).", "The relaxed crystal is itself among the listed phases, one from the Materials Project, and the Materials Project or the COD lists a sample in its space group.", "No moments survive from a start with parallel spins.", "The band gap is direct, at Γ."]}, "run_times": {"relaxation_and_ground_state": ["The learned potential PET-MAD, first guess at the structure, which DFT may not use (18 atoms): 13 s on 4 vCPUs (AMD EPYC).", "r²SCAN single point (18 atoms, 36 k-points, spin-polarised): 10 s on 4 vCPUs (AMD EPYC).", "r²SCAN single point (18 atoms, 180 k-points): 9 s on 16 vCPUs (AMD EPYC).", "r²SCAN relaxation (18 atoms, 36 k-points, 5 steps): 5 s on 16 vCPUs (AMD EPYC).", "r²SCAN single point with band energies (18 atoms, 36 k-points, bands at 91 k-points): 11 s on 16 vCPUs (AMD EPYC).", "r²SCAN single point with band energies (18 atoms, 36 k-points, bands at 5 k-points): 8 s on 4 vCPUs (AMD EPYC).", "Together these used 8.7 vCPU-minutes."]}}